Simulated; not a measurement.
{"formula": "SrCaMg2F8", "space_group": "I-4", "property": "point defect", "of": {"defect": "Li on Ca's site"}, "method": {"name": "r²SCAN supercell at one k-point, searched from several starting structures in PBEsol, corrected for its size, and set against HSE06's band edges", "program": "VASP 6.6.1, with our DFT code for the band edges and the permittivity, and pydefect 0.10.1 for the correction", "known_error": "Twenty-four acceptors' levels were 0.26 eV from measured ones on average, and mostly too deep; formation energies were 0.5 eV off for Schottky and Frenkel pairs, nearly all in halides, and a like calculation of neutral oxygen vacancies was 0.8 eV off."}, "notes": ["Charges from +1 to −1 were calculated, in a supercell of 60 atoms whose images lie 10.1 Å apart. There, at one mean-value k-point, away from Γ, VASP relaxed six defect structures with PBEsol, and then, with r²SCAN, the best at each charge that the defect held. A relaxation stops, often at its first step in the second functional, once it is predicted to gain under 4 meV more in the first or 8 meV in the second, and that gain is counted. One that runs out of steps may have up to 50 meV left. The size correction (after Kumagai and Oba) uses a static permittivity of 10.6 to 13.9 by axis.", "The remaining notes are on the crystal's structure and ground state.", "The gap of a halide in r²SCAN is typically 25 to 35% too narrow, by our tests."], "caution": "Some of these results are doubtful; see the notes after them.", "structure": {"cell": {"a": 5.33, "c": 11.206}, "sites": [["Sr", "2a", 0, 0, 0], ["Ca", "2c", 0, 0.5, 0.25], ["Mg", "2b", 0, 0, 0.5], ["Mg", "2d", 0, 0.5, 0.75], ["F", "8g", 0.165, 0.252, 0.4089], ["F", "8g", 0.1827, 0.749, 0.8346]], "relaxed_in": "r²SCAN", "starting_structure": "a calculated one from the Alexandria database"}, "values": {"stable_charges": null, "transition_levels": null, "formation_energy_with_fermi_level_at_valence_band_top_eV": null, "formation_energy_with_fermi_level_in_mid_gap_eV": null}, "ground_state": {"method": "r²SCAN", "program": "our DFT code", "energy_above_hull_meV_per_atom": 67, "magnetic_order": "none"}, "notes_on_the_results": {"notes": ["The band edges are HSE06's, by our DFT code, 9.2 eV apart. Aligned by the mean electrostatic potential, HSE06's valence-band top lies 1.07 eV below r²SCAN's, and its conduction-band bottom 0.33 eV above r²SCAN's, whose gap is 7.75 eV with the supercell's settings. Unless it is said below, a deep level stays put while those edges move, so its depth changes by that edge's shift.", "The defect's levels aren't settled, since at a charge of +1 and −1 the whole cell rearranged. Started from the same rearrangement, the perfect supercell gains nothing that matters in PBEsol, so the rearrangement is the defect's own, and reaches too far for this cell.", "These further numbers aren't settled. States at a charge of +1 and −1 aren't counted, since the whole cell rearranged. If they are counted, then by r²SCAN's own states, at +1 and −1, (+1/−1) lies 1.09 eV above the valence-band top. The formation energy in mid-gap is then −1.34 eV, under the conditions of growth that favour the defect most."]}, "run_times": {"this_property": ["Our DFT code, r²SCAN single point (12 atoms, 75 k-points): 9 s on 4 vCPUs (Intel Xeon).", "Our DFT code, HSE06 single point with band energies (12 atoms, 32 k-points, bands at 1 k-point): 19 s on 16 vCPUs (AMD EPYC).", "Our DFT code, r²SCAN single point with band energies (12 atoms, 128 k-points, bands at 4 k-points): 15 s on 4 vCPUs (Intel Xeon).", "Our DFT code, r²SCAN DFPT Γ-point phonons, permittivity and Born charges with their ground state (12 atoms, 75 k-points, further k-points of its own for the field's response): 37 s on 16 vCPUs (Intel Xeon).", "pydefect, finite-size charge corrections, 8 runs: 1 to 3 s each on 4 vCPUs (AMD EPYC), summing to 16 s.", "Its runs, timed or not, include those on the perfect crystal, and any on an element, but not those behind its hull of competing phases."]}}